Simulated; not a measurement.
{"series": "On NiF₂(110), one Ni atom takes 1 of an anionic ligand in exchange for the surface's halide", "what_changes": "the ligand", "about": "These values are gathered from the members' own records, and the series may have further members that aren't given here. A pair of members is compared in the methods that have both. The methods disagree on it if two put it in opposite orders, each by more than any stated margin, and it's otherwise too close to tell if one is within that margin. Signs are counted likewise. A percentage is null where the mean size is within the margin. Agreement between methods doesn't show that they're right.", "quantities": [{"quantity": "the energy to take up the last ligand from its acid, in eV", "methods_and_checks": ["A model of a step in thermal atomic layer etching. Materials and reagents are varied systematically, so this pair needn't be a known or workable etch. Each value is the energy of its equation's right side less the left, so a large positive one is a very unfavourable step. What isn't in square brackets is a gas. Each gas is the one written molecule, though some would condense or form dimers, as those of Al and Ga do strongly. Plane-wave PAW DFT, with no zero-point terms. Learned potentials proposed the structures, r²SCAN+rVV10 converged them, and any other method is a single point on those. RPBE has no dispersion term, so can put a state that dispersion binds, as it does a large adsorbed molecule, far too high. This sort missed our check against the temperatures at which chlorosilanes and TiCl₄ begin to etch fluoride powders, which tests only an order. Over 17 cases, the energy of an atom's whole removal from one flat face in r²SCAN+rVV10 put 28 of 38 like pairs (74%) in the measured order, where the mark was 75% and chance gives 50%. Those cases rest on seven slabs, and no other ligand or sort of surface was tested. With two or more ligands on the atom, one search alone can miss a far lower form. "], "members": [{"member": "Br", "note": "No reliable value was found."}, {"member": "CH₃", "note": "[surface] + CH₄ → [Ni with 1 CH₃] + HF.", "r²SCAN+rVV10": 2.32, "HSE06-D3(BJ)": 2.31, "rev-vdW-DF2": 1.83, "RPBE": 2.0, "ωB97M-V": 2.33}, {"member": "Cl", "note": "No reliable value was found."}, {"member": "C₂H₅", "note": "[surface] + C₂H₆ → [Ni with 1 C₂H₅] + HF.", "r²SCAN+rVV10": 2.26, "HSE06-D3(BJ)": 2.49, "rev-vdW-DF2": 1.38, "RPBE": 1.96}, {"member": "H", "note": "[surface] + H₂ → [Ni with 1 H] + HF. With 1 H, 1 H lies under the surface, and no way there was calculated. So that state's energy isn't that of binding on top. HSE06-D3(BJ) and rev-vdW-DF2 are less sure here. Its own record lists a doubt.", "r²SCAN+rVV10": 1.13, "HSE06-D3(BJ)": 1.01, "rev-vdW-DF2": 0.54, "RPBE": 0.43, "ωB97M-V": 1.21}, {"member": "HCOO", "note": "[surface] + HCOOH → [Ni with 1 HCOO] + HF.", "r²SCAN+rVV10": -0.79, "HSE06-D3(BJ)": -0.67, "rev-vdW-DF2": -0.7, "RPBE": -0.21, "ωB97M-V": -0.81}, {"member": "I", "note": "[surface] + HI → [Ni with 1 I] + HF.", "r²SCAN+rVV10": -0.42, "HSE06-D3(BJ)": -0.49, "rev-vdW-DF2": -0.62, "RPBE": -0.31, "ωB97M-V": -0.41}, {"member": "Me₂amd", "note": "[surface] + H(Me₂amd) → [Ni with 1 Me₂amd] + HF. Me₂amd is N,N'-dimethylacetamidinate. rev-vdW-DF2 is less sure here.", "r²SCAN+rVV10": -0.93, "HSE06-D3(BJ)": -0.74, "rev-vdW-DF2": -1.08, "RPBE": 0.09, "ωB97M-V": -0.83}, {"member": "NMe₂", "note": "[surface] + HNMe₂ → [Ni with 1 NMe₂] + HF. NMe₂ is dimethylamide. HSE06-D3(BJ) is less sure here.", "r²SCAN+rVV10": 1.3, "HSE06-D3(BJ)": 1.48, "rev-vdW-DF2": 0.87, "RPBE": 1.59, "ωB97M-V": 1.39}, {"member": "OCH₃", "note": "[surface] + CH₃OH → [Ni with 1 OCH₃] + HF.", "r²SCAN+rVV10": -0.07, "HSE06-D3(BJ)": 0.02, "rev-vdW-DF2": -0.23, "RPBE": 0.2, "ωB97M-V": -0.04}, {"member": "acac", "note": "[surface] + Hacac → [Ni with 1 acac] + HF. acac is acetylacetonate.", "r²SCAN+rVV10": -0.71, "HSE06-D3(BJ)": -0.63, "rev-vdW-DF2": -0.61, "RPBE": 0.2, "ωB97M-V": -0.74}, {"member": "hfac", "note": "[surface] + Hhfac → [Ni with 1 hfac] + HF. hfac is hexafluoroacetylacetonate.", "r²SCAN+rVV10": -1.0, "HSE06-D3(BJ)": -0.59, "rev-vdW-DF2": -0.64, "RPBE": 0.7, "ωB97M-V": -0.91}], "agreement": {"margin": 0.03, "all methods but RPBE": {"on_each_member's_sign": {"agree": 9, "disagree": 0, "too_close_to_tell": 1}, "on_each_pair's_order": {"agree": 38, "disagree": 4, "too_close_to_tell": 3}}, "all methods": {"on_each_member's_sign": {"agree": 6, "disagree": 4}, "on_each_pair's_order": {"agree": 33, "disagree": 11, "too_close_to_tell": 1}}, "HSE06-D3(BJ) against r²SCAN+rVV10": {"on_each_member's_sign": {"agree": 9, "disagree": 0, "too_close_to_tell": 1}, "on_each_pair's_order": {"agree": 41, "disagree": 4}, "mean_difference": 0.11, "mean_absolute_difference_as_percent_of_the_mean_size": 13.7, "mean_absolute_difference_in_changes_between_members_as_percent_of_their_mean_size": 12.0}, "rev-vdW-DF2 against r²SCAN+rVV10": {"on_each_member's_sign": {"agree": 10, "disagree": 0}, "on_each_pair's_order": {"agree": 40, "disagree": 2, "too_close_to_tell": 3}, "mean_difference": -0.235, "mean_absolute_difference_as_percent_of_the_mean_size": 31.6, "mean_absolute_difference_in_changes_between_members_as_percent_of_their_mean_size": 28.8}, "ωB97M-V against r²SCAN+rVV10": {"on_each_member's_sign": {"agree": 9, "disagree": 0}, "on_each_pair's_order": {"agree": 35, "disagree": 0, "too_close_to_tell": 1}, "mean_difference": 0.04, "mean_absolute_difference_as_percent_of_the_mean_size": 5.3, "mean_absolute_difference_in_changes_between_members_as_percent_of_their_mean_size": 4.4}, "RPBE against r²SCAN+rVV10": {"on_each_member's_sign": {"agree": 6, "disagree": 4}, "on_each_pair's_order": {"agree": 34, "disagree": 10, "too_close_to_tell": 1}, "mean_difference": 0.356, "mean_absolute_difference_as_percent_of_the_mean_size": 56.7, "mean_absolute_difference_in_changes_between_members_as_percent_of_their_mean_size": 56.1}}}, {"quantity": "the energy for the atom to leave with its ligands, in eV", "methods_and_checks": ["A model of a step in thermal atomic layer etching. Materials and reagents are varied systematically, so this pair needn't be a known or workable etch. Each value is the energy of its equation's right side less the left, so a large positive one is a very unfavourable step. What isn't in square brackets is a gas. Each gas is the one written molecule, though some would condense or form dimers, as those of Al and Ga do strongly. Plane-wave PAW DFT, with no zero-point terms. Learned potentials proposed the structures, r²SCAN+rVV10 converged them, and any other method is a single point on those. RPBE has no dispersion term, so can put a state that dispersion binds, as it does a large adsorbed molecule, far too high. This sort missed our check against the temperatures at which chlorosilanes and TiCl₄ begin to etch fluoride powders, which tests only an order. Over 17 cases, the energy of an atom's whole removal from one flat face in r²SCAN+rVV10 put 28 of 38 like pairs (74%) in the measured order, where the mark was 75% and chance gives 50%. Those cases rest on seven slabs, and no other ligand or sort of surface was tested. With two or more ligands on the atom, one search alone can miss a far lower form. "], "members": [{"member": "Br", "note": "No reliable value was found."}, {"member": "CH₃", "note": "[Ni with 1 CH₃] → [vacancy] + NiF(CH₃). In r²SCAN+rVV10 the vacancy can heal by 0.9 eV. HSE06-D3(BJ) is less sure here.", "r²SCAN+rVV10": 4.47, "HSE06-D3(BJ)": 3.96, "rev-vdW-DF2": 3.44, "RPBE": 1.9, "ωB97M-V": 4.39}, {"member": "Cl", "note": "No reliable value was found."}, {"member": "C₂H₅", "note": "[Ni with 1 C₂H₅] → [vacancy] + NiF(C₂H₅). In r²SCAN+rVV10 another spin of NiF(C₂H₅) lies within 0.3 eV, which the other methods didn't calculate and may prefer. The Ni ion's spin changes, on which methods differ much. In r²SCAN+rVV10 the vacancy can heal by 0.9 eV. HSE06-D3(BJ) is less sure here.", "r²SCAN+rVV10": 4.4, "HSE06-D3(BJ)": 4.02, "rev-vdW-DF2": 3.18, "RPBE": 1.55}, {"member": "H", "note": "[Ni with 1 H] → [vacancy] + NiHF. With 1 H, 1 H lies under the surface, and no way there was calculated. So that state's energy isn't that of binding on top. In r²SCAN+rVV10 the vacancy can heal by 0.9 eV. HSE06-D3(BJ) and rev-vdW-DF2 are less sure here. Its own record lists a doubt.", "r²SCAN+rVV10": 5.38, "HSE06-D3(BJ)": 4.86, "rev-vdW-DF2": 4.55, "RPBE": 3.19, "ωB97M-V": 5.12}, {"member": "HCOO", "note": "[Ni with 1 HCOO] → [vacancy] + NiF(HCOO). In r²SCAN+rVV10 the vacancy can heal by 0.9 eV. HSE06-D3(BJ) is less sure here.", "r²SCAN+rVV10": 5.99, "HSE06-D3(BJ)": 5.43, "rev-vdW-DF2": 4.58, "RPBE": 2.81, "ωB97M-V": 5.97}, {"member": "I", "note": "[Ni with 1 I] → [vacancy] + NiFI. In r²SCAN+rVV10 the vacancy can heal by 0.9 eV. HSE06-D3(BJ) is less sure here.", "r²SCAN+rVV10": 5.14, "HSE06-D3(BJ)": 4.76, "rev-vdW-DF2": 3.8, "RPBE": 2.14, "ωB97M-V": 5.19}, {"member": "Me₂amd", "note": "[Ni with 1 Me₂amd] → [vacancy] + NiF(Me₂amd). In r²SCAN+rVV10 the vacancy can heal by 0.9 eV. HSE06-D3(BJ) and rev-vdW-DF2 are less sure here.", "r²SCAN+rVV10": 5.98, "HSE06-D3(BJ)": 5.37, "rev-vdW-DF2": 4.63, "RPBE": 2.27, "ωB97M-V": 5.96}, {"member": "NMe₂", "note": "[Ni with 1 NMe₂] → [vacancy] + NiF(NMe₂). In r²SCAN+rVV10 the vacancy can heal by 0.9 eV. HSE06-D3(BJ) is less sure here.", "r²SCAN+rVV10": 4.34, "HSE06-D3(BJ)": 3.81, "rev-vdW-DF2": 3.09, "RPBE": 1.14, "ωB97M-V": 4.45}, {"member": "OCH₃", "note": "[Ni with 1 OCH₃] → [vacancy] + NiF(OCH₃). In r²SCAN+rVV10 the vacancy can heal by 0.9 eV. HSE06-D3(BJ) is less sure here.", "r²SCAN+rVV10": 5.61, "HSE06-D3(BJ)": 5.13, "rev-vdW-DF2": 4.04, "RPBE": 2.37, "ωB97M-V": 5.7}, {"member": "acac", "note": "[Ni with 1 acac] → [vacancy] + NiF(acac). In r²SCAN+rVV10 the vacancy can heal by 0.9 eV. HSE06-D3(BJ) is less sure here.", "r²SCAN+rVV10": 5.38, "HSE06-D3(BJ)": 4.86, "rev-vdW-DF2": 3.91, "RPBE": 1.9, "ωB97M-V": 5.39}, {"member": "hfac", "note": "[Ni with 1 hfac] → [vacancy] + NiF(hfac). In r²SCAN+rVV10 the vacancy can heal by 0.9 eV. HSE06-D3(BJ) is less sure here.", "r²SCAN+rVV10": 5.7, "HSE06-D3(BJ)": 4.85, "rev-vdW-DF2": 3.98, "RPBE": 1.44, "ωB97M-V": 5.62}], "agreement": {"margin": 0.03, "all methods but RPBE": {"on_each_member's_sign": {"agree": 10, "disagree": 0}, "on_each_pair's_order": {"agree": 35, "disagree": 8, "too_close_to_tell": 2}}, "all methods": {"on_each_member's_sign": {"agree": 10, "disagree": 0}, "on_each_pair's_order": {"agree": 28, "disagree": 16, "too_close_to_tell": 1}}, "HSE06-D3(BJ) against r²SCAN+rVV10": {"on_each_member's_sign": {"agree": 10, "disagree": 0}, "on_each_pair's_order": {"agree": 39, "disagree": 2, "too_close_to_tell": 4}, "mean_difference": -0.534, "mean_absolute_difference_as_percent_of_the_mean_size": 10.2, "mean_absolute_difference_in_changes_between_members_as_percent_of_their_mean_size": 18.8}, "rev-vdW-DF2 against r²SCAN+rVV10": {"on_each_member's_sign": {"agree": 10, "disagree": 0}, "on_each_pair's_order": {"agree": 39, "disagree": 3, "too_close_to_tell": 3}, "mean_difference": -1.32, "mean_absolute_difference_as_percent_of_the_mean_size": 25.2, "mean_absolute_difference_in_changes_between_members_as_percent_of_their_mean_size": 40.4}, "ωB97M-V against r²SCAN+rVV10": {"on_each_member's_sign": {"agree": 9, "disagree": 0}, "on_each_pair's_order": {"agree": 31, "disagree": 3, "too_close_to_tell": 2}, "mean_difference": -0.0222, "mean_absolute_difference_as_percent_of_the_mean_size": 1.5, "mean_absolute_difference_in_changes_between_members_as_percent_of_their_mean_size": 18.3}, "RPBE against r²SCAN+rVV10": {"on_each_member's_sign": {"agree": 10, "disagree": 0}, "on_each_pair's_order": {"agree": 31, "disagree": 11, "too_close_to_tell": 3}, "mean_difference": -3.17, "mean_absolute_difference_as_percent_of_the_mean_size": 60.5, "mean_absolute_difference_in_changes_between_members_as_percent_of_their_mean_size": 91.1}}}, {"quantity": "the energy of the whole removal from this site, in eV", "methods_and_checks": ["A model of a step in thermal atomic layer etching. Materials and reagents are varied systematically, so this pair needn't be a known or workable etch. Each value is the energy of its equation's right side less the left, so a large positive one is a very unfavourable step. What isn't in square brackets is a gas. Each gas is the one written molecule, though some would condense or form dimers, as those of Al and Ga do strongly. Plane-wave PAW DFT, with no zero-point terms. Learned potentials proposed the structures, r²SCAN+rVV10 converged them, and any other method is a single point on those. RPBE has no dispersion term, so can put a state that dispersion binds, as it does a large adsorbed molecule, far too high. This sort missed our check against the temperatures at which chlorosilanes and TiCl₄ begin to etch fluoride powders, which tests only an order. Over 17 cases, the energy of an atom's whole removal from one flat face in r²SCAN+rVV10 put 28 of 38 like pairs (74%) in the measured order, where the mark was 75% and chance gives 50%. Those cases rest on seven slabs, and no other ligand or sort of surface was tested. With two or more ligands on the atom, one search alone can miss a far lower form. "], "members": [{"member": "Br", "note": "[surface] + HBr → [vacancy] + NiFBr + HF. In r²SCAN+rVV10 the vacancy can heal by 0.9 eV. HSE06-D3(BJ) and rev-vdW-DF2 are less sure here.", "r²SCAN+rVV10": 4.8, "HSE06-D3(BJ)": 4.33, "rev-vdW-DF2": 3.27, "RPBE": 1.93, "ωB97M-V": 4.81}, {"member": "CH₃", "note": "[surface] + CH₄ → [vacancy] + NiF(CH₃) + HF. In r²SCAN+rVV10 the vacancy can heal by 0.9 eV. HSE06-D3(BJ) is less sure here.", "r²SCAN+rVV10": 6.8, "HSE06-D3(BJ)": 6.26, "rev-vdW-DF2": 5.27, "RPBE": 3.9, "ωB97M-V": 6.72}, {"member": "Cl", "note": "[surface] + HCl → [vacancy] + NiFCl + HF. In r²SCAN+rVV10 the vacancy can heal by 0.9 eV. HSE06-D3(BJ) and rev-vdW-DF2 are less sure here.", "r²SCAN+rVV10": 4.94, "HSE06-D3(BJ)": 4.47, "rev-vdW-DF2": 3.42, "RPBE": 2.09, "ωB97M-V": 4.94}, {"member": "C₂H₅", "note": "[surface] + C₂H₆ → [vacancy] + NiF(C₂H₅) + HF. In r²SCAN+rVV10 another spin of NiF(C₂H₅) lies within 0.3 eV, which the other methods didn't calculate and may prefer. The Ni ion's spin changes, on which methods differ much. In r²SCAN+rVV10 the vacancy can heal by 0.9 eV. HSE06-D3(BJ) is less sure here.", "r²SCAN+rVV10": 6.66, "HSE06-D3(BJ)": 6.52, "rev-vdW-DF2": 4.56, "RPBE": 3.52, "ωB97M-V": 6.98}, {"member": "H", "note": "[surface] + H₂ → [vacancy] + NiHF + HF. In r²SCAN+rVV10 the vacancy can heal by 0.9 eV. HSE06-D3(BJ) and rev-vdW-DF2 are less sure here. Its own record lists a doubt.", "r²SCAN+rVV10": 6.51, "HSE06-D3(BJ)": 5.87, "rev-vdW-DF2": 5.09, "RPBE": 3.61, "ωB97M-V": 6.32}, {"member": "HCOO", "note": "[surface] + HCOOH → [vacancy] + NiF(HCOO) + HF. In r²SCAN+rVV10 the vacancy can heal by 0.9 eV. HSE06-D3(BJ) is less sure here.", "r²SCAN+rVV10": 5.2, "HSE06-D3(BJ)": 4.76, "rev-vdW-DF2": 3.88, "RPBE": 2.6, "ωB97M-V": 5.16}, {"member": "I", "note": "[surface] + HI → [vacancy] + NiFI + HF. In r²SCAN+rVV10 the vacancy can heal by 0.9 eV. HSE06-D3(BJ) is less sure here.", "r²SCAN+rVV10": 4.72, "HSE06-D3(BJ)": 4.26, "rev-vdW-DF2": 3.17, "RPBE": 1.83, "ωB97M-V": 4.78}, {"member": "Me₂amd", "note": "[surface] + H(Me₂amd) → [vacancy] + NiF(Me₂amd) + HF. In r²SCAN+rVV10 the vacancy can heal by 0.9 eV. HSE06-D3(BJ) and rev-vdW-DF2 are less sure here.", "r²SCAN+rVV10": 5.05, "HSE06-D3(BJ)": 4.63, "rev-vdW-DF2": 3.55, "RPBE": 2.36, "ωB97M-V": 5.13}, {"member": "NMe₂", "note": "[surface] + HNMe₂ → [vacancy] + NiF(NMe₂) + HF. In r²SCAN+rVV10 the vacancy can heal by 0.9 eV. HSE06-D3(BJ) is less sure here.", "r²SCAN+rVV10": 5.63, "HSE06-D3(BJ)": 5.29, "rev-vdW-DF2": 3.96, "RPBE": 2.73, "ωB97M-V": 5.84}, {"member": "OCH₃", "note": "[surface] + CH₃OH → [vacancy] + NiF(OCH₃) + HF. In r²SCAN+rVV10 the vacancy can heal by 0.9 eV. HSE06-D3(BJ) is less sure here.", "r²SCAN+rVV10": 5.54, "HSE06-D3(BJ)": 5.15, "rev-vdW-DF2": 3.81, "RPBE": 2.58, "ωB97M-V": 5.66}, {"member": "acac", "note": "[surface] + Hacac → [vacancy] + NiF(acac) + HF. In r²SCAN+rVV10 the vacancy can heal by 0.9 eV. HSE06-D3(BJ) is less sure here.", "r²SCAN+rVV10": 4.67, "HSE06-D3(BJ)": 4.23, "rev-vdW-DF2": 3.31, "RPBE": 2.1, "ωB97M-V": 4.65}, {"member": "hfac", "note": "[surface] + Hhfac → [vacancy] + NiF(hfac) + HF. In r²SCAN+rVV10 the vacancy can heal by 0.9 eV. HSE06-D3(BJ) is less sure here.", "r²SCAN+rVV10": 4.7, "HSE06-D3(BJ)": 4.27, "rev-vdW-DF2": 3.35, "RPBE": 2.14, "ωB97M-V": 4.71}], "agreement": {"margin": 0.03, "all methods but RPBE": {"on_each_member's_sign": {"agree": 12, "disagree": 0}, "on_each_pair's_order": {"agree": 56, "disagree": 7, "too_close_to_tell": 3}}, "all methods": {"on_each_member's_sign": {"agree": 12, "disagree": 0}, "on_each_pair's_order": {"agree": 54, "disagree": 8, "too_close_to_tell": 4}}, "HSE06-D3(BJ) against r²SCAN+rVV10": {"on_each_member's_sign": {"agree": 12, "disagree": 0}, "on_each_pair's_order": {"agree": 62, "disagree": 1, "too_close_to_tell": 3}, "mean_difference": -0.432, "mean_absolute_difference_as_percent_of_the_mean_size": 7.9, "mean_absolute_difference_in_changes_between_members_as_percent_of_their_mean_size": 13.7}, "rev-vdW-DF2 against r²SCAN+rVV10": {"on_each_member's_sign": {"agree": 12, "disagree": 0}, "on_each_pair's_order": {"agree": 59, "disagree": 5, "too_close_to_tell": 2}, "mean_difference": -1.55, "mean_absolute_difference_as_percent_of_the_mean_size": 28.5, "mean_absolute_difference_in_changes_between_members_as_percent_of_their_mean_size": 25.0}, "ωB97M-V against r²SCAN+rVV10": {"on_each_member's_sign": {"agree": 12, "disagree": 0}, "on_each_pair's_order": {"agree": 61, "disagree": 1, "too_close_to_tell": 4}, "mean_difference": 0.04, "mean_absolute_difference_as_percent_of_the_mean_size": 1.7, "mean_absolute_difference_in_changes_between_members_as_percent_of_their_mean_size": 16.8}, "RPBE against r²SCAN+rVV10": {"on_each_member's_sign": {"agree": 12, "disagree": 0}, "on_each_pair's_order": {"agree": 57, "disagree": 5, "too_close_to_tell": 4}, "mean_difference": -2.82, "mean_absolute_difference_as_percent_of_the_mean_size": 51.9, "mean_absolute_difference_in_changes_between_members_as_percent_of_their_mean_size": 22.1}}}, {"quantity": "the energy of the whole removal from the bulk crystal, in eV", "methods_and_checks": ["A model of a step in thermal atomic layer etching. Materials and reagents are varied systematically, so this pair needn't be a known or workable etch. Each value is the energy of its equation's right side less the left, so a large positive one is a very unfavourable step. What isn't in square brackets is a gas. Each gas is the one written molecule, though some would condense or form dimers, as those of Al and Ga do strongly. Plane-wave PAW DFT, with no zero-point terms. Learned potentials proposed the structures, r²SCAN+rVV10 converged them, and any other method is a single point on those. RPBE has no dispersion term, so can put a state that dispersion binds, as it does a large adsorbed molecule, far too high. This sort missed our check against the temperatures at which chlorosilanes and TiCl₄ begin to etch fluoride powders, which tests only an order. Over 17 cases, the energy of an atom's whole removal from one flat face in r²SCAN+rVV10 put 28 of 38 like pairs (74%) in the measured order, where the mark was 75% and chance gives 50%. Those cases rest on seven slabs, and no other ligand or sort of surface was tested. With two or more ligands on the atom, one search alone can miss a far lower form. "], "members": [{"member": "Br", "note": "[Ni's share of the crystal] + HBr → NiFBr + HF.", "r²SCAN+rVV10": 2.83, "HSE06-D3(BJ)": 2.51, "rev-vdW-DF2": 1.75, "RPBE": 0.84, "ωB97M-V": 2.82}, {"member": "CH₃", "note": "[Ni's share of the crystal] + CH₄ → NiF(CH₃) + HF.", "r²SCAN+rVV10": 4.83, "HSE06-D3(BJ)": 4.45, "rev-vdW-DF2": 3.75, "RPBE": 2.81, "ωB97M-V": 4.73}, {"member": "Cl", "note": "[Ni's share of the crystal] + HCl → NiFCl + HF.", "r²SCAN+rVV10": 2.97, "HSE06-D3(BJ)": 2.65, "rev-vdW-DF2": 1.9, "RPBE": 1.0, "ωB97M-V": 2.95}, {"member": "C₂H₅", "note": "[Ni's share of the crystal] + C₂H₆ → NiF(C₂H₅) + HF. In r²SCAN+rVV10 another spin of NiF(C₂H₅) lies within 0.3 eV, which the other methods didn't calculate and may prefer. The Ni ion's spin changes, on which methods differ much.", "r²SCAN+rVV10": 4.69, "HSE06-D3(BJ)": 4.7, "rev-vdW-DF2": 3.04, "RPBE": 2.42, "ωB97M-V": 4.98}, {"member": "H", "note": "[Ni's share of the crystal] + H₂ → NiHF + HF. Its own record lists a doubt.", "r²SCAN+rVV10": 4.54, "HSE06-D3(BJ)": 4.05, "rev-vdW-DF2": 3.57, "RPBE": 2.52, "ωB97M-V": 4.33}, {"member": "HCOO", "note": "[Ni's share of the crystal] + HCOOH → NiF(HCOO) + HF.", "r²SCAN+rVV10": 3.24, "HSE06-D3(BJ)": 2.94, "rev-vdW-DF2": 2.36, "RPBE": 1.51, "ωB97M-V": 3.17}, {"member": "I", "note": "[Ni's share of the crystal] + HI → NiFI + HF.", "r²SCAN+rVV10": 2.76, "HSE06-D3(BJ)": 2.45, "rev-vdW-DF2": 1.65, "RPBE": 0.74, "ωB97M-V": 2.79}, {"member": "Me₂amd", "note": "[Ni's share of the crystal] + H(Me₂amd) → NiF(Me₂amd) + HF.", "r²SCAN+rVV10": 3.09, "HSE06-D3(BJ)": 2.82, "rev-vdW-DF2": 2.03, "RPBE": 1.27, "ωB97M-V": 3.14}, {"member": "NMe₂", "note": "[Ni's share of the crystal] + HNMe₂ → NiF(NMe₂) + HF.", "r²SCAN+rVV10": 3.67, "HSE06-D3(BJ)": 3.48, "rev-vdW-DF2": 2.44, "RPBE": 1.64, "ωB97M-V": 3.85}, {"member": "OCH₃", "note": "[Ni's share of the crystal] + CH₃OH → NiF(OCH₃) + HF.", "r²SCAN+rVV10": 3.57, "HSE06-D3(BJ)": 3.34, "rev-vdW-DF2": 2.29, "RPBE": 1.49, "ωB97M-V": 3.67}, {"member": "acac", "note": "[Ni's share of the crystal] + Hacac → NiF(acac) + HF.", "r²SCAN+rVV10": 2.7, "HSE06-D3(BJ)": 2.41, "rev-vdW-DF2": 1.79, "RPBE": 1.01, "ωB97M-V": 2.66}, {"member": "hfac", "note": "[Ni's share of the crystal] + Hhfac → NiF(hfac) + HF.", "r²SCAN+rVV10": 2.73, "HSE06-D3(BJ)": 2.45, "rev-vdW-DF2": 1.83, "RPBE": 1.05, "ωB97M-V": 2.72}], "agreement": {"margin": 0.03, "all methods but RPBE": {"on_each_member's_sign": {"agree": 12, "disagree": 0}, "on_each_pair's_order": {"agree": 56, "disagree": 7, "too_close_to_tell": 3}}, "all methods": {"on_each_member's_sign": {"agree": 12, "disagree": 0}, "on_each_pair's_order": {"agree": 54, "disagree": 8, "too_close_to_tell": 4}}, "HSE06-D3(BJ) against r²SCAN+rVV10": {"on_each_member's_sign": {"agree": 12, "disagree": 0}, "on_each_pair's_order": {"agree": 63, "disagree": 1, "too_close_to_tell": 2}, "mean_difference": -0.281, "mean_absolute_difference_as_percent_of_the_mean_size": 8.1, "mean_absolute_difference_in_changes_between_members_as_percent_of_their_mean_size": 13.7}, "rev-vdW-DF2 against r²SCAN+rVV10": {"on_each_member's_sign": {"agree": 12, "disagree": 0}, "on_each_pair's_order": {"agree": 59, "disagree": 5, "too_close_to_tell": 2}, "mean_difference": -1.1, "mean_absolute_difference_as_percent_of_the_mean_size": 31.8, "mean_absolute_difference_in_changes_between_members_as_percent_of_their_mean_size": 25.0}, "ωB97M-V against r²SCAN+rVV10": {"on_each_member's_sign": {"agree": 12, "disagree": 0}, "on_each_pair's_order": {"agree": 61, "disagree": 1, "too_close_to_tell": 4}, "mean_difference": 0.0158, "mean_absolute_difference_as_percent_of_the_mean_size": 2.7, "mean_absolute_difference_in_changes_between_members_as_percent_of_their_mean_size": 16.4}, "RPBE against r²SCAN+rVV10": {"on_each_member's_sign": {"agree": 12, "disagree": 0}, "on_each_pair's_order": {"agree": 57, "disagree": 5, "too_close_to_tell": 4}, "mean_difference": -1.94, "mean_absolute_difference_as_percent_of_the_mean_size": 56.0, "mean_absolute_difference_in_changes_between_members_as_percent_of_their_mean_size": 22.3}}}]}